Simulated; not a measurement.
{"formula": "La3Fe2Pd2Ge4", "space_group": "Immm", "property": "altermagnetism and spin splitting", "method": {"name": "r²SCAN", "program": "dft", "known_error": "Its classing of a given order agreed with a second analysis for all 137 antiferromagnets in our tests, so it is as sure as the calculated order and structure."}, "notes": ["These values belong to the calculated collinear order, which may well not be the real one, and another order would have others.", "In the calculated order, spins are opposed in half of the Fe–Fe pairs at 3.00 Å and in all at 4.16 Å. The real crystal's pattern can be another.", "The remaining notes are on the crystal's structure and ground state.", "r²SCAN puts the magnetic metals Cr, Fe and Co too low in energy beside many of their compounds, so one that has been made can seem unstable, most of all where that element is among its competing phases.", "r²SCAN can give a metal moments that are too large, or that the real one lacks, and can choose the wrong order."], "caution": "The crystal's structure or ground state is in some doubt; see the notes after the results.", "values": {"is_altermagnet": false, "largest_spin_moment_within_a_sphere_μB": 2.81}, "structure": {"cell": {"a": 4.16, "b": 4.318, "c": 25.609}, "sites": [["La", "2a", 0, 0, 0], ["La", "4j", 0.5, 0, 0.3512], ["Fe", "4i", 0, 0, 0.2505], ["Pd", "4j", 0.5, 0, 0.0979], ["Ge", "4i", 0, 0, 0.4511], ["Ge", "4j", 0.5, 0, 0.1982]], "relaxed_in": "r²SCAN", "starting_structure": "a calculated one from the Open Quantum Materials Database"}, "ground_state": {"method": "r²SCAN", "program": "dft", "energy_above_hull_meV_per_atom": 54, "magnetic_order": "antiferromagnetic"}, "notes_on_the_results": {"notes": ["It isn't an altermagnet, since a translation takes one spin's atoms to the other's, which makes the two spins' bands the same at every k-point. None of the orders that were searched is one.", "The remaining notes are on the crystal's structure and ground state.", "In its magnetic order, a distortion strains the crystal by up to 1.1%, which is averaged out in the structure that is given."]}}